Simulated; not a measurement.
{"formula": "MnTeO4", "space_group": "P2/c", "property": "magnetic ground state among collinear orders", "method": {"name": "r²SCAN+U (U = 1.7 eV on Mn)", "program": "dft", "known_error": "On oxides and halides with a U in our tests, it told rightly whether a magnet has a net moment or is an antiferromagnet in 158 of 184, missed measured ordered moments by 0.3 μB on average, and gave an order to 10 of 11 that really have none. Its competing phases and elements may have used one too. Put on one zero, their energies agreed within 0.13 meV per atom in nine of ten, but about one magnetic run in fifty ended in another state."}, "notes": ["The moments are spins alone, and a site's is that within a sphere whose radius is about 0.4 of its atom's shortest bond.", "The values with spin–orbit coupling rest on a further run, with no atom moved and the spins started along c. All the others leave it out.", "In our tests on oxides of divalent Mn or Ni, the gap in r²SCAN with a U was mostly too narrow, by up to 1.8 eV."], "caution": "Some of these results are doubtful; see the notes after them.", "structure": {"cell": {"a": 4.849, "b": 5.718, "c": 5.123, "beta": 93.62}, "sites": [["Mn", "2e", 0, 0.1578, 0.25], ["Te", "2f", 0.5, 0.6615, 0.25], ["O", "4g", 0.2449, 0.1283, 0.602], ["O", "4g", 0.2881, 0.3974, 0.0619]], "relaxed_in": "r²SCAN+U (U = 1.7 eV on Mn)", "starting_structure": "a calculated one from the Open Quantum Materials Database"}, "values": {"magnetic_order": "antiferromagnetic", "kind_of_order_is_decided_in_this_method": true, "net_moment_μB_per_formula_unit": 0.0, "site_moments_μB": {"Mn": [4.17, -4.17]}, "with_spin_orbit": {"sizes_of_spin_moments_μB": {"Mn": 4.17}}, "without_it_on_the_same_k_points": {"sizes_of_spin_moments_μB": {"Mn": 4.17}}, "list_of_orders": [{"order": "the ground state's order (spins opposed in all of the Mn–Mn pairs at 3.15 Å, all at 4.65 Å and none at 4.86 Å)", "energy_meV_per_magnetic_atom": -25}, {"order": "spins opposed in all of the Mn–Mn pairs at 3.15 Å, none at 4.65 Å and all at 4.86 Å", "energy_meV_per_magnetic_atom": -23}, {"order": "spins opposed in all of the Mn–Mn pairs at 3.15 Å, none at 4.65 Å and none at 4.86 Å", "energy_meV_per_magnetic_atom": -22}, {"order": "spins opposed in all of the Mn–Mn pairs at 3.15 Å, all at 4.65 Å and all at 4.86 Å", "energy_meV_per_magnetic_atom": -19.1}, {"order": "parallel spins", "energy_meV_per_magnetic_atom": 0}]}, "ground_state": {"method": "r²SCAN+U", "program": "dft", "energy_above_hull_meV_per_atom": 24}, "notes_on_the_results": {"notes": ["By their coarse meshes of k-points, the list's energies can be several meV off.", "Spins are opposed in all of the Mn–Mn pairs at 3.13 Å. The spins form alternating (001) layers, 2.6 Å apart.", "This is the lowest state found from 13 collinear starts. The list's distances and energies, per Mn, are from rougher runs with fewer k-points, on the structure relaxed from parallel spins. With the two compared states relaxed and with the full k-points, this state lies 26 meV per Mn below parallel spins. The list leaves out further states, from −19.0 up."]}}